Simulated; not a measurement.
{"formula": "YbFeO3", "space_group": "Pnma", "property": "refractive index and optical absorption", "method": {"name": "r²SCAN+U by independent particles, moved to HSE06's gap, without excitons, local fields, phonons or spin–orbit coupling", "program": "dft", "known_error": "We have no test on compounds of ytterbium, and in our tests on 54 other crystals with direct gaps over 1.2 eV, it missed the refractive index measured below the gap by 3% on average."}, "notes": ["Spin–orbit coupling, which is left out, splits a partly filled f shell, and may change the gap and this spectrum markedly.", "HSE06 can hold up moments and open a false gap in a compound that is really a metal, as many with one d electron or a mixed valence are.", "The onsets share the error of HSE06's gap. In our tests on 44 magnetic insulators of 3d metals, HSE06 missed the measured gap, mostly an edge of absorption, by 0.7 eV on average, and was usually too wide.", "Coordinates of k are in the reciprocal axes of the conventional cell.", "The remaining notes are on the crystal's structure and ground state.", "A real form can lie above another if it is made at high pressure or temperature. DFT can also misrank two forms, as r²SCAN puts rutile above anatase, and hcp Co above bcc.", "r²SCAN binds trivalent Yb too weakly, by about 0.6 eV for each Yb atom beyond its usual error, and divalent YbCl₂ by 0.4, in our tests against measurement. It also puts Yb's filled 4f levels too high, which narrows the gap of a compound of divalent Yb or closes it.", "Beside the open 4f shell of trivalent Ce, Eu or Yb, the gap in r²SCAN+U usually opens at the 4f levels, and was 4 to 8 times too narrow in our tests on five oxides.", "r²SCAN+U can choose the wrong magnetic order, or give one to a crystal that really has none."], "caution": "Some of these results are doubtful; see the notes after them.", "structure": {"cell": {"a": 5.561, "b": 7.58, "c": 5.237}, "sites": [["Yb", "4c", 0.0703, 0.25, 0.4783], ["Fe", "4a", 0, 0, 0], ["O", "4c", 0.4537, 0.25, 0.6215], ["O", "8d", 0.1947, 0.5624, 0.691]], "relaxed_in": "r²SCAN+U (U = 2.5 eV on Fe)", "starting_structure": "a measured one from the Crystallography Open Database"}, "values": {"refractive_index_at_long_wavelengths": 2.1, "electronic_permittivity": 4.42, "refractive_index_at_589_nm": 2.16, "refractive_index_at_589_nm_by_polarisation": {"along a": 2.19, "along b": 2.16, "along c": 2.13}, "birefringence_at_long_wavelengths": 0.05, "birefringence_at_589_nm": 0.066, "abbe_number": 23, "onset_of_direct_absorption_at_1_per_μm_eV": 3.66, "onset_above_band_gap_eV": 0.0, "onset_of_direct_absorption_at_10_per_μm_eV": 3.72, "direct_absorption_at_589_nm_per_μm": 0, "efficiency_of_an_ideal_solar_cell_0.5_μm_thick_by_direct_absorption_percent": 0.7}, "measured": ["Measured: size of the birefringence 0.042 (orthorhombic perovskite, at 633 nm)."], "ground_state": {"method": "r²SCAN+U", "program": "dft", "energy_above_hull_meV_per_atom": 16, "magnetic_order": "antiferromagnetic", "kind_of_order_is_decided_in_this_method": false}, "notes_on_the_results": {"notes": ["The shift to HSE06's gap, of 3.07 eV, is probably set by d or f levels. It would then be false for the other transitions, and this spectrum far from the real one.", "Every transition is moved up by 3.07 eV, which makes the least direct gap 3.66 eV, as in HSE06. That is also its band gap.", "The transition across r²SCAN+U's least direct gap, at the zone-boundary point k = (0, 0.5, 0.5), is weak: its Kane energy 2|p|²/m is 0.01 eV, as a mean over polarisations (0.01 along a, 0.01 along b and 0.02 along c). That is summed over the 2 transitions within about 0.03 eV of the lowest. No transition at that point up to 3.0 eV higher has a mean Kane energy of 1 eV. But absorption is strong just above that gap, so the transition across the least direct gap doesn't describe the edge.", "The polarisations' onsets lie close together: their spread, from where one reaches 1 per μm to where all do, is 0.01 eV.", "Up to 11 eV, the mean ε₂, smoothed, has peaks of 2.9 at 3.9 eV, 0.84 at 4.8 eV, 3.9 at 6.2 eV and 7.3 at 7.2 eV.", "The shift exceeds the gap that it corrects, so the strength of the absorption near the edge is uncertain. Where that absorption is strong, the index is uncertain too, even at long wavelengths. In a magnet one shift for all transitions is crude, and those within an ion's own shell, which colour many such crystals, are missing. Its magnetic order, with its orbitals, has less symmetry than the given structure, and so adds to any difference between polarisations. Domains, or warmth, would average that part out. r²SCAN+U misplaces the f levels of Yb, so the transitions from or to them are unreliable.", "The remaining notes are on the crystal's structure and ground state.", "The crystal lies 16 meV per atom above another structure of this formula, one built by analogy in space group P6_3cm.", "The magnetic order is undecided, since the lowest states are too close to rank with confidence.", "The gap depends on the order: in r²SCAN+U and on the same k-points, another state, with a net moment of 1.0 μB per formula unit, has a gap that is 0.07 eV narrower.", "In its magnetic order, a distortion shifts atoms by up to 0.03 Å, which is averaged out in the structure that is given."]}, "run_times": {"this_property": ["HSE06 single point with band energies (20 atoms, 32 k-points, bands at 3 k-points, spin-polarised): 17 min on 16 vCPUs (AMD EPYC).", "r²SCAN+U single point with independent-particle optics, with its SCF unconverged, 4 runs (20 atoms, 200 k-points, spin-polarised): from 8.1 min to 13 min (both of those: 1 k-point for the optics, 65 empty bands) on 16 vCPUs (AMD EPYC), summing to 43 min.", "r²SCAN+U single point with independent-particle optics, 2 runs (20 atoms, 200 k-points, spin-polarised): 6.1 min (1 k-point for the optics, 65 empty bands) and 32 min (92 empty bands) on 32 vCPUs (AMD EPYC).", "Together these used 37 vCPU-hours."]}}